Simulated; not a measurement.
{"formula": "HgSb2I6", "space_group": "P-31m", "property": "relaxed structure and formation energy", "method": {"name": "r²SCAN+rVV10", "program": "our DFT code"}, "notes": ["The values with spin–orbit coupling rest on a further run, with no atom moved. All the others leave it out. In our tests on six compounds, our DFT code and VASP differed by 0.01 eV per atom on average in the coupling's effect on the formation energy.", "The hull is built from a list of measured and predicted phases of these elements, in the same method. Most of those were relaxed by a learned potential and then loosely by DFT, which in a few left the potential's cell as it was.", "Our list of phases has no other structure of this formula, so none was compared.", "With spin–orbit coupling a gap in r²SCAN+rVV10 is usually too narrow, so it needn't be nearer the real one than the gap without."], "caution": "Some of these results are doubtful; see the notes after them.", "values": {"formation_energy_eV_per_atom": -0.247, "energy_above_hull_meV_per_atom": 94, "cohesive_energy_eV_per_atom": 1.92, "band_gap_eV": 0.96, "gap_is_direct": true, "least_direct_gap_eV": 0.96, "density_g_per_cm3": 4.9, "volume_Å3_per_atom": 45.41, "magnetic_order": "none", "formation_energy_with_spin_orbit_eV_per_atom": -0.226, "band_gap_with_spin_orbit_eV": 0.76, "least_direct_gap_with_spin_orbit_eV": 0.76, "dimensions_of_bonding": 3, "is_polar": false, "nearest_neighbours_Å": {"Sb–I": 3.04, "Hg–I": 3.54}, "neighbours": {"Hg": "6 I at 3.54 Å [HgI₆ octahedron, angles 78 to 102°]", "Sb": "6 I at 3.04 Å [SbI₆ octahedron]", "I": "2 Sb at 3.04 Å (91° apart) and 1 Hg at 3.54 Å"}, "lowest_mixture_of_other_formulas": [{"formula": "SbI3", "space_group": "R-3", "share_of_atoms": 0.73, "formation_energy_eV_per_atom": -0.367, "structure_is_from": "the Materials Project"}, {"formula": "Hg6Sb5I7", "space_group": "Pa-3", "share_of_atoms": 0.143, "formation_energy_eV_per_atom": -0.25, "structure_is_by_analogy": true}, {"formula": "HgI", "space_group": "I4/mmm", "share_of_atoms": 0.127, "formation_energy_eV_per_atom": -0.295, "structure_is_from": "the Materials Project"}], "energy_above_that_mixture_meV_per_atom": 94}, "structure": {"cell": {"a": 7.478, "c": 8.438}, "sites": [["Hg", "1a", 0, 0, 0], ["Sb", "2d", "1/3", "2/3", 0.5], ["I", "6k", 0.3451, 0, 0.2875]], "relaxed_in": "r²SCAN+rVV10", "before_relaxation": {"source": "a calculated one from the Alexandria database", "space_group": "C2/m", "cell": {"a": 7.661, "b": 13.261, "c": 9.706, "beta": 90.54}, "sites": [["Hg", "2a", 0, 0, 0], ["Sb", "4h", 0, 0.3333, 0.5], ["I", "4i", 0.3508, 0, 0.3156], ["I", "8j", 0.1793, 0.1769, 0.6849]]}}, "notes_on_the_results": {"notes": ["DFT reaches this structure both by itself and after a learned potential has taken the relaxation's first steps. No distortion of lower symmetry was looked for, except any that an order of spins or orbitals brings, so the crystal may be unstable against one.", "The crystal's relaxation began in space group C2/m with 9 atoms in the primitive cell, and ended within 0.03 Å of the higher symmetry of space group P-31m.", "Through its 6 I, Hg shares corners with 12 Sb. Through its 6 I, Sb shares edges with 3 Sb, and corners with 6 Hg.", "The crystal's strongest bonds, judged by their lengths, formed layers before its relaxation, and now form a three-dimensional network. A bond that joins them, Hg–I, has shortened from 4.10 to 3.54 Å.", "The formation energy is relative to solid Hg, rhombohedral Sb and solid I₂.", "No moments survive from a start with parallel spins.", "The band gap is direct, at Γ.", "At its size, the gap in r²SCAN+rVV10 is typically 20 to 40% too narrow, by our tests, and can be under half the real one."], "on_the_method": {"known_error": "On compounds with a large volume per atom in our tests, it missed measured formation enthalpies by 0.06 eV per atom and volumes by 1.7% on average. Its competing phases and elements may have used any of our builds. Put on one zero, their energies agreed within 0.13 meV per atom in nine of ten, but about one magnetic run in fifty ended in another state."}}, "run_times": {"relaxation_and_ground_state": ["The learned potential PET-MAD, first guess at the structure, which DFT may not use (9 atoms): 13 s on 4 vCPUs (AMD EPYC).", "Our DFT code, r²SCAN+rVV10 single point, 3 runs (9 atoms): from 14 s (36 k-points) to 29 s (3×3×3 k-mesh, spin-polarised) on 4 vCPUs (Intel Xeon), summing to 67 s.", "Our DFT code, r²SCAN+rVV10 single point, 2 runs (9 atoms, 144 k-points): 12 to 14 s each on 16 vCPUs (Intel Xeon).", "Our DFT code, r²SCAN+rVV10 relaxation, 5 runs (9 atoms): from 5 s (3×3×3 k-mesh, 2 steps) to 12 s (48 k-points, 7 steps) on 16 vCPUs, summing to 50 s.", "Our DFT code, r²SCAN+rVV10 relaxation (9 atoms, 18 k-points, 5 steps): 23 s on 4 vCPUs (Intel Xeon).", "Our DFT code, r²SCAN+rVV10 single point with band energies (9 atoms, 60 k-points, bands at 110 k-points): 21 s on 16 vCPUs (Intel Xeon).", "Our DFT code, r²SCAN+rVV10 single point with band energies (9 atoms, 60 k-points, bands at 5 k-points): 19 s on 4 vCPUs (Intel Xeon).", "Our DFT code, r²SCAN+rVV10+SOC single point with band energies, 2 runs (9 atoms, 36 k-points): 17 s (bands at 10 k-points) and 17 s (with a search for the band edges over many further k-points) on 16 vCPUs (Intel Xeon).", "Together these used 43 vCPU-minutes."]}}